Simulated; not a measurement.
{"formula": "Co2PtSi2", "space_group": "P4/mbm", "property": "plasma frequency and Fermi velocity", "method": {"name": "r²SCAN", "program": "The DFT code and BoltzTraP2 26.3.1", "known_error": "In our tests on 28 metals, its plasma frequencies missed the measured ones by 13% in the median and were mostly too high, most of all in the magnets Fe and FeSn, at 1.7 and 2.6 times the measured."}, "notes": ["BoltzTraP2 interpolated the bands from 2400 irreducible k-points. The sums over the Fermi surface are at 300 K, without spin–orbit coupling. The plasma frequency is Drude's, unscreened. All electrons are taken to have one mean free path λ, which isn't calculated. Correlations that make electrons heavier are left out.", "These are the figures of the magnetic order that is given, and can change much with that order.", "The remaining notes are on the crystal's structure and ground state.", "r²SCAN puts the magnetic metals Cr, Fe and Co too low in energy beside many of their compounds, so one that has been made can seem unstable, most of all where that element is among its competing phases.", "r²SCAN can give a metal moments that are too large, or that the real one lacks, and can choose the wrong order."], "structure": {"cell": {"a": 6.594, "c": 2.682}, "sites": [["Co", "4g", 0.1425, 0.6425, 0], ["Pt", "2b", 0, 0, 0.5], ["Si", "4h", 0.3518, 0.8518, 0.5]], "relaxed_in": "r²SCAN", "starting_structure": "a calculated one from the Alexandria database"}, "values": {"plasma_frequency_eV": 3.52, "rms_fermi_velocity_1e5_m_per_s": 3.56, "resistivity_times_mean_free_path_1e-16_ohm_m2": 14.9, "lowest_plasma_frequency_eV": 2.9, "highest_plasma_frequency_eV": 4.5, "resistivity_times_mean_free_path_along_best_axis_1e-16_ohm_m2": 8.86, "resistivity_times_mean_free_path_along_worst_axis_1e-16_ohm_m2": 22.6}, "ground_state": {"method": "r²SCAN", "program": "dft", "energy_above_hull_meV_per_atom": 124, "magnetic_order": "antiferromagnetic"}, "notes_on_the_results": {"notes": ["The plasma frequency is 2.90 eV in the ab plane and 4.50 along c, with a root mean square of 3.52. On their own k-mesh, these sums have 0.43 states per eV and atom at the Fermi level.", "The resistivity times λ is 22.6 × 10⁻¹⁶ Ω m² in the ab plane and 8.86 along c, with a harmonic mean of 14.9."]}, "run_times": {"this_property": ["r²SCAN single point with band energies, 17 runs (20 atoms, 396 k-points, spin-polarised): from 33 s (bands at 295 k-points) to 3.3 min (bands at 320 k-points) on 16 vCPUs, summing to 22 min.", "BoltzTraP2, band interpolation and Boltzmann transport, 5 runs (20 atoms): from 4 s (26 bands, 55 irreducible k-points) to 46 s (26 bands, 2,400 irreducible k-points) on 4 vCPUs (AMD EPYC), summing to 68 s.", "Together these used 5.9 vCPU-hours."]}}